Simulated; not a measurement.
{"formula": "Na2Cd(SO4)2·4H2O", "space_group": "P2_1/c", "property": "band gap", "method": {"name": "HSE06, without phonons or spin–orbit coupling, but for the values that name the coupling", "program": "dft"}, "notes": ["Coordinates of k are in the reciprocal axes of the conventional cell."], "structure": {"cell": {"a": 5.519, "b": 8.395, "c": 11.275, "beta": 98.44}, "sites": [["Na", "4e", 0.1207, 0.0754, 0.3667], ["Cd", "2a", 0, 0, 0], ["H", "4e", 0.22, 0.6488, 0.332], ["H", "4e", 0.2412, 0.0367, 0.806], ["H", "4e", 0.2515, 0.7133, 0.0148], ["H", "4e", 0.3421, 0.7105, 0.6381], ["S", "4e", 0.3834, 0.2091, 0.6374], ["O", "4e", 0.127, 0.549, 0.3204], ["O", "4e", 0.193, 0.7301, 0.5811], ["O", "4e", 0.2109, 0.092, 0.5766], ["O", "4e", 0.3442, 0.1319, 0.0808], ["O", "4e", 0.3558, 0.2193, 0.7672], ["O", "4e", 0.3578, 0.6623, 0.8699]], "relaxed_in": "r²SCAN", "starting_structure": "a measured one from the Crystallography Open Database"}, "values": {"band_gap_eV": 6.32, "gap_type": "indirect", "valence_top_at": "zone-boundary point k = (0.5, 0.5, −0.5)", "conduction_bottom_at": "Γ", "least_direct_gap_eV": 6.4, "least_direct_gap_at": "Γ", "band_gap_with_spin_orbit_eV": 6.32}, "ground_state": {"method": "r²SCAN", "program": "dft", "energy_above_hull_meV_per_atom": 1, "band_gap_eV": 5.1, "magnetic_order": "none"}, "notes_on_the_results": {"notes": ["Spin–orbit coupling doesn't change the gap in r²SCAN on this structure, and so is taken not to change HSE06's."], "on_the_method": {"known_error": "In our tests on 19 crystals other than halides to which it gave over 6 eV, HSE06 missed the measured gap, mostly an edge of absorption, by 0.65 eV on average, and was usually too narrow."}}, "run_times": {"this_property": ["HSE06 single point with band energies (50 atoms, 18 k-points, bands at 7 k-points): 57 s on 16 vCPUs (Intel Xeon).", "r²SCAN+SOC single point with band energies (50 atoms, 16 k-points, with a search for the band edges over many further k-points): 37 s on 16 vCPUs (AMD EPYC).", "Together these used 25 vCPU-minutes.", "Of these, the runs added for a study of the band edges with spin–orbit coupling (methods run: r²SCAN+SOC) used 9.9 vCPU-minutes.", "A calculation may also rest on runs that weren't added for it."]}}